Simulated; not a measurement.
{"formula": "HgNpSnBr6", "space_group": "P312", "property": "orbital make-up of the electronic states", "method": {"name": "r²SCAN+rVV10, with Löwdin's projections of the states", "program": "our DFT code", "known_error": "In our tests on 61 crystals, our DFT code and VASP agreed within 0.05 eV on a centre and 1 point on a share nine times in ten, but another choice of orbitals often changes a share by 10 to 60% of itself, and typically moves a centre by 0.1 eV, or by 0.3 for an early metal's d and 0.7 for a metal's p."}, "notes": ["Our DFT code projects the states on free atoms' orbitals, made orthogonal by Löwdin's method, and our own script averages over energy, so counts and shares are approximate.", "A shell's centre is the mean energy of the middle 80% of its filled states, over all its element's atoms, and its marks are the means around their 10% and 90% points. Its count includes its share of the bonds, so a formally empty shell has one too.", "Energies are from the valence-band top, and states are counted down to −12 eV, or −17 for Hg 5d, Np 6d, Sn 5s, Sn 5p and Br 4p. A shell may have gaps between its marks, so its centre is a mean and needn't be a level. Weight in a distant band can pull a mark far out, and the centre too.", "In reality the 5f states of Np are much changed by spin–orbit coupling and by correlation, which are left out, so their figures are only a rough guide.", "The shares of the highest filled and the lowest empty state are means over any states that are degenerate with them. Those within 0.3 eV can differ, since a flatter band nearby can outweigh that state.", "The d shell of Np is wide enough to take in part of the neighbours' states, so its weight in the filled states can be too high.", "These states are calculated without spin–orbit coupling, which would split Br 4p, Hg 5d and Sn 5p.", "The remaining notes are on the crystal's structure and ground state.", "A partly filled 5f shell has several states in r²SCAN, and a calculation can end in one that is up to 0.1 eV per atom above the lowest, with another gap and another ranking of the magnetic orders.", "The ground state's moments on neptunium are the spins alone, without the orbital moments that spin–orbit coupling brings. The real moments on neptunium, and their order, may be quite different, or they may vanish.", "r²SCAN puts the filled 5f levels of neptunium too high and the empty ones too low, so the real gap may be much wider than r²SCAN's, as it was by 1.5 to 2 eV in our tests of three dioxides.", "r²SCAN+rVV10 can choose the wrong magnetic order, or give one to a crystal that really has none."], "caution": "Some of these results are doubtful; see the notes after them.", "values": {"filled_shells": {"Hg 5d": {"electrons_per_atom": 10.0, "centre_eV": -4.63, "lower_mark_eV": -4.8, "upper_mark_eV": -4.2}, "Np 6d": {"electrons_per_atom": 2.2, "centre_eV": null, "lower_mark_eV": null, "upper_mark_eV": -2.3}, "Np 5f": {"electrons_per_atom": 3.9, "centre_eV": -1.79, "lower_mark_eV": -3.0, "upper_mark_eV": -1.1}, "Sn 5s": {"electrons_per_atom": 2.0, "centre_eV": -5.69, "lower_mark_eV": -7.8, "upper_mark_eV": -1.1}, "Sn 5p": {"electrons_per_atom": 1.4, "centre_eV": null, "lower_mark_eV": null, "upper_mark_eV": -3.0}, "Br 4p": {"electrons_per_atom": 5.3, "centre_eV": -3.14, "lower_mark_eV": -4.4, "upper_mark_eV": -2.1}}, "shares_within_0.3_eV_of_the_valence_band_top_percent": {"Br 4p": 23, "Np 5f": 10, "Sn 5s": 4, "Np 6d": 3, "Sn 5p": 1, "the rest": 60}, "shares_within_0.3_eV_of_the_conduction_band_bottom_percent": {"Np 5f": 84, "Br 4p": 13, "the rest": 3}, "shares_of_the_highest_filled_state_percent": {"Br 4p": 32, "Sn 5s": 7, "Np 5f": 5, "Np 6d": 4, "the rest": 52}, "shares_of_the_lowest_empty_state_percent": {"Np 5f": 86, "Br 4p": 12, "the rest": 2}, "other_spins_edge_below_the_valence_band_top_eV": 0.21, "other_spins_edge_above_the_conduction_band_bottom_eV": 0.68, "top_and_bottom_have_opposite_spins": false}, "structure": {"cell": {"a": 7.531, "c": 7.118}, "sites": [["Hg", "1a", 0, 0, 0], ["Np", "1d", "1/3", "2/3", 0.5], ["Sn", "1f", "2/3", "1/3", 0.5], ["Br", "6l", 0.0182, 0.3822, 0.274]], "relaxed_in": "r²SCAN+rVV10", "starting_structure": "a calculated one from the Alexandria database"}, "ground_state": {"method": "r²SCAN+rVV10", "program": "our DFT code", "energy_above_hull_meV_per_atom": 152, "magnetic_order": "ferromagnetic", "kind_of_order_is_decided_in_this_method": false}, "notes_on_the_results": {"notes": ["Part of Np 6d lies far down, among the s bands, which pull its lower mark down to −15.4 eV, and can pull its centre too, which comes out at −5.31 eV, so neither is given as a value.", "Part of Sn 5p lies far down, among the s bands, which pull its lower mark down to −14.6 eV, and can pull its centre too, which comes out at −5.03 eV, so neither is given as a value.", "The rest of the states lies in shells that aren't named, such as most elements' outer s, or in no orbital, as between the atoms. At the valence-band top it is so large that the named shells are a poor description. Most metals' empty p shells aren't projected on, so their neighbours' counts and shares take in part of that weight.", "The remaining notes are on the crystal's structure and ground state.", "The crystal's relaxation moved far from the starting structure.", "The crystal's strongest bonds, judged by their lengths, formed layers before its relaxation, and now form a three-dimensional network.", "The magnetic order is undecided, since the lowest states are too close to rank with confidence.", "The gap depends on the order: in r²SCAN+rVV10 and on the same k-points, another state, with opposed spins and no net moment, has a gap that is 0.10 eV wider."]}, "run_times": {"this_property": ["Our DFT code, r²SCAN+rVV10 single point with density of states (9 atoms, 100 k-points, 648-point k-mesh for the density of states, spin-polarised): 1.9 min on 16 vCPUs (Intel Xeon)."]}}